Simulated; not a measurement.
{"formula": "NbVNi", "space_group": "Imma", "property": "orbital make-up of the electronic states", "method": {"name": "r²SCAN, with Löwdin's projections of the states", "program": "our DFT code", "known_error": "In our tests on 61 crystals, our DFT code and VASP agreed within 0.05 eV on a centre and 1 point on a share nine times in ten, but another choice of orbitals often changes a share by 10 to 60% of itself, and typically moves a centre by 0.1 eV, or by 0.3 for an early metal's d and 0.7 for a metal's p."}, "notes": ["Our DFT code projects the states on free atoms' orbitals, made orthogonal by Löwdin's method, and our own script averages over energy, so counts and shares are approximate.", "A shell's centre is the mean energy of the middle 80% of its filled states, over all its element's atoms, and its marks are the means around their 10% and 90% points. Its count includes its share of the bonds, so a formally empty shell has one too.", "Energies are from the Fermi level, and states are counted down to −12 eV, or −17 for Nb 4d and V 3d. A shell may have gaps between its marks, so its centre is a mean and needn't be a level. Weight in a distant band can pull a mark far out, and the centre too.", "Densities of states are of both spins, and are converged to about 5%, except beside narrow peaks and in dips. Those at the Fermi level are averaged over about 0.1 eV, so beside a steep edge they take in its tail.", "The rest of the states lies in shells that aren't named, such as most elements' outer s, or in no orbital, as between the atoms. Most metals' empty p shells aren't projected on, so their neighbours' counts and shares take in part of that weight."], "caution": "The crystal's structure or ground state is in some doubt; see the notes after the results.", "values": {"filled_shells": {"Nb 4d": {"electrons_per_atom": 4.3, "centre_eV": -2.04, "lower_mark_eV": -4.2, "upper_mark_eV": -0.3}, "V 3d": {"electrons_per_atom": 4.0, "centre_eV": -1.83, "lower_mark_eV": -4.0, "upper_mark_eV": -0.3}, "Ni 3d": {"electrons_per_atom": 8.7, "centre_eV": -2.67, "lower_mark_eV": -3.9, "upper_mark_eV": -1.1}}, "states_at_the_fermi_level_per_eV_per_atom": 1.1, "mean_states_per_eV_per_atom_in_ranges_from_the_fermi_level": {"−1.5 to 0 eV": 1.1, "−0.3 to 0 eV": 1.28, "0 to 0.3 eV": 1.12, "0 to 1.5 eV": 0.98}, "shares_at_the_fermi_level_percent": {"V 3d": 39, "Nb 4d": 33, "Ni 3d": 21, "the rest": 7}, "states_at_the_fermi_level_per_eV_per_atom_of_its_element": {"Nb 4d": 1.09, "V 3d": 1.28, "Ni 3d": 0.7}}, "structure": {"cell": {"a": 4.794, "b": 4.988, "c": 6.972}, "sites": [["Nb", "4e", 0, 0.25, 0.623], ["V", "4c", 0.25, 0.25, 0.25], ["Ni", "4a", 0, 0, 0]], "relaxed_in": "r²SCAN", "starting_structure": "a calculated one from the Alexandria database"}, "ground_state": {"method": "r²SCAN", "program": "our DFT code", "energy_above_hull_meV_per_atom": 44, "magnetic_order": "ferromagnetic"}, "notes_on_the_results": {"notes": ["Within 1.5 eV of the Fermi level the density of states, per eV and atom and averaged over about 0.1 eV, is highest (1.33) at −0.20 eV. Within 1.5 eV of the Fermi level it is lowest (0.84) at the upper end of that range.", "The remaining notes are on the crystal's structure and ground state.", "The crystal lies 44 meV per atom above another structure of this formula, one from our own calculations in space group Ama2.", "DFT often gives a metal weak moments that the real one lacks, so this one's may not be real."]}, "run_times": {"this_property": ["Our DFT code, r²SCAN single point with density of states (6 atoms, 10×10×10 k-mesh, 19×19×19 k-mesh for the density of states, spin-polarised): 72 s on 16 vCPUs (Intel Xeon)."]}}